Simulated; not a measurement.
{"formula": "NiAu2GaO6", "space_group": "C2/c", "property": "altermagnetism and spin splitting", "method": {"name": "r²SCAN+U (U = 2.4 eV on Ni)", "program": "dft", "known_error": "Its classing of a given order agreed with a second analysis for all 137 antiferromagnets in our tests, so it is as sure as the calculated order and structure."}, "notes": ["The values leave out spin–orbit coupling.", "The remaining notes are on the crystal's structure and ground state.", "In our tests on oxides, the gap in r²SCAN with a U missed measured ones by 0.5 eV on average, and was about as often too wide as too narrow.", "r²SCAN+U can choose the wrong magnetic order, or give one to a crystal that really has none."], "values": {"is_altermagnet": false, "largest_spin_moment_within_a_sphere_μB": 1.0}, "structure": {"cell": {"a": 11.226, "b": 7.268, "c": 5.643, "beta": 102}, "sites": [["Ni", "4e", 0, 0.112, 0.25], ["Au", "8f", 0.2418, 0.3628, 0.2415], ["Ga", "4e", 0, 0.7031, 0.25], ["O", "8f", 0.0715, 0.2965, 0.0991], ["O", "8f", 0.0857, 0.0778, 0.6281], ["O", "8f", 0.169, 0.3843, 0.7152]], "relaxed_in": "r²SCAN+U (U = 2.4 eV on Ni)", "starting_structure": "a calculated one from the Alexandria database"}, "ground_state": {"method": "r²SCAN+U", "program": "dft", "energy_above_hull_meV_per_atom": 113, "magnetic_order": "antiferromagnetic"}, "notes_on_the_results": {"notes": ["In the calculated order, spins are opposed in all of the Ni–Ni pairs at 3.26 Å. The real crystal's pattern can be another.", "It isn't an altermagnet, since a translation takes one spin's atoms to the other's, which makes the two spins' bands the same at every k-point. None of the orders that were searched is one."]}}